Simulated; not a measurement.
{"formula": "CaMg4S5", "space_group": "C2/m", "property": "orbital make-up of the electronic states", "method": {"name": "r²SCAN, with Löwdin's projections of the states", "program": "our DFT code", "known_error": "In our tests on 61 crystals, our DFT code and VASP agreed within 0.05 eV on a centre and 1 point on a share nine times in ten, but another choice of orbitals often changes a share by 10 to 60% of itself, and typically moves a centre by 0.1 eV, or by 0.3 for an early metal's d and 0.7 for a metal's p."}, "notes": ["Our DFT code projects the states on free atoms' orbitals, made orthogonal by Löwdin's method, and our own script averages over energy, so counts and shares are approximate.", "A shell's centre is the mean energy of the middle 80% of its filled states, over all its element's atoms, and its marks are the means around their 10% and 90% points. Its count includes its share of the bonds, so a formally empty shell has one too.", "Energies are from the valence-band top, and states are counted down to −17 eV. A shell may have gaps between its marks, so its centre is a mean and needn't be a level. Weight in a distant band can pull a mark far out, and the centre too.", "The shares of the highest filled and the lowest empty state are means over any states that are degenerate with them. Those within 0.3 eV can differ, since a flatter band nearby can outweigh that state.", "The empty d shell of Ca is projected on for the shares, and not for the counts.", "The d shell of Ca is wide enough to take in part of the neighbours' states, so its weight in the filled states can be too high.", "The remaining notes are on the crystal's structure and ground state.", "The gap in r²SCAN is typically 20 to 30% too narrow, by our tests."], "caution": "Some of these results are doubtful; see the notes after them.", "structure": {"cell": {"a": 12.441, "b": 3.749, "c": 9.207, "beta": 119.47}, "sites": [["Ca", "2a", 0, 0, 0], ["Mg", "4i", 0.1991, 0, 0.7941], ["Mg", "4i", 0.4014, 0, 0.5979], ["S", "2c", 0, 0, 0.5], ["S", "4i", 0.2058, 0, 0.3109], ["S", "4i", 0.3936, 0, 0.1095]], "relaxed_in": "r²SCAN", "starting_structure": "a calculated one from the Alexandria database"}, "values": {"filled_shells": {"S 3p": {"electrons_per_atom": 5.5, "centre_eV": -1.9, "lower_mark_eV": -3.7, "upper_mark_eV": -0.6}}, "shares_within_0.3_eV_of_the_valence_band_top_percent": {"S 3p": 97, "Ca 3d": 1, "the rest": 2}, "shares_within_0.3_eV_of_the_conduction_band_bottom_percent": {"Ca 3d": 47, "S 3p": 4, "the rest": 49}, "shares_of_the_highest_filled_state_percent": {"S 3p": 99, "the rest": 1}, "shares_of_the_lowest_empty_state_percent": {"Ca 3d": 67, "S 3p": 2, "the rest": 31}}, "ground_state": {"method": "r²SCAN", "program": "our DFT code", "energy_above_hull_meV_per_atom": 24, "magnetic_order": "none"}, "notes_on_the_results": {"notes": ["The rest of the states lies in shells that aren't named, such as most elements' outer s, or in no orbital, as between the atoms. At the conduction-band bottom it is so large that the named shells are a poor description. Most metals' empty p shells aren't projected on, so their neighbours' counts and shares take in part of that weight."]}, "run_times": {"this_property": ["Our DFT code, r²SCAN single point with density of states, 2 runs (10 atoms, 7×7×7 k-mesh, 16×16×16 k-mesh for the density of states): 41 to 54 s each on 16 vCPUs (AMD EPYC).", "Of these, the runs added for the analysis of the shells (methods run: r²SCAN) used 11 vCPU-minutes.", "Of these, the runs added for the analysis of the band edges (methods run: r²SCAN) used 14 vCPU-minutes.", "A calculation may also rest on runs that weren't added for it."]}}